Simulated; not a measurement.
{"formula": "Fe(SeO4)F", "space_group": "P-1", "property": "relaxed structure and formation energy", "method": {"name": "r²SCAN+U (U = 2.5 eV on Fe)", "program": "dft", "known_error": "On oxides and halides with a U in our tests, it missed measured formation enthalpies by 0.03 eV per atom and volumes by 1% on average. Its competing phases and elements may have used any of our builds. Put on one zero, their energies agreed within 0.13 meV per atom in nine of ten, but about one magnetic run in fifty ended in another state."}, "notes": ["The hull is built from a list of measured and predicted phases of these elements, in the same method. Most of those were relaxed by a learned potential and then loosely by DFT, which in a few left the potential's cell as it was.", "The energies of the metals with a U, and of O₂, F₂ and Cl₂, each have a shift that is fitted to measured formation enthalpies.", "In our tests on fluorides of Cr and Co, the method favoured the metal's higher valence by about 0.2 eV per metal atom, which bears on the energy above the hull.", "A label such as Fe1 counts that element's sites, in the structure's order.", "The formation energy is relative to Fe's fitted energy, trigonal Se, O₂'s fitted energy and F₂'s fitted energy.", "Our list of phases has no other structure of this formula, so none was compared.", "Its gap is called direct or indirect in the zone of the magnetic cell, which is twice as large as the crystal's primitive cell and folds its bands.", "In our tests on oxides, the gap in r²SCAN with a U missed measured ones by 0.5 eV on average, and was about as often too wide as too narrow.", "r²SCAN+U can choose the wrong magnetic order, or give one to a crystal that really has none."], "caution": "Some of these results are doubtful; see the notes after them.", "structure": {"cell": {"a": 5.385, "b": 5.336, "c": 7.593, "alpha": 66.85, "beta": 68.21, "gamma": 82.11}, "sites": [["Fe", "1a", 0, 0, 0], ["Fe", "1g", 0, 0.5, 0.5], ["Se", "2i", 0.3584, 0.0596, 0.2644], ["O", "2i", 0.2216, 0.1941, 0.439], ["O", "2i", 0.3268, 0.8444, 0.8442], ["O", "2i", 0.2182, 0.1719, 0.0882], ["O", "2i", 0.3353, 0.7257, 0.3789], ["F", "2i", 0.0423, 0.3386, 0.7651]], "relaxed_in": "r²SCAN+U (U = 2.5 eV on Fe)", "before_relaxation": {"source": "a calculated one from the Open Quantum Materials Database", "space_group": "P-1", "cell": {"a": 5.102, "b": 5.103, "c": 7.273, "alpha": 69.81, "beta": 70.69, "gamma": 89.13}, "sites": [["Fe", "1a", 0, 0, 0], ["Fe", "1g", 0, 0.5, 0.5], ["Se", "2i", 0.3987, 0.0837, 0.2568], ["O", "2i", 0.2258, 0.2115, 0.4365], ["O", "2i", 0.2628, 0.8102, 0.8268], ["O", "2i", 0.2945, 0.1898, 0.0499], ["O", "2i", 0.3595, 0.7369, 0.3779], ["F", "2i", 0.0465, 0.3458, 0.7683]]}}, "values": {"formation_energy_eV_per_atom": -1.339, "energy_above_hull_meV_per_atom": 0, "band_gap_eV": 2.85, "gap_is_direct": true, "least_direct_gap_eV": 2.85, "density_g_per_cm3": 3.88, "volume_Å3_per_atom": 13.31, "magnetic_order": "antiferromagnetic", "kind_of_order_is_decided_in_this_method": true, "net_moment_μB_per_formula_unit": 0.0, "dimensions_of_bonding": 3, "is_polar": false, "nearest_neighbours_Å": {"Se–O": 1.64, "Fe–F": 1.94}, "neighbours": {"Fe1 and Fe2": "2 F at 1.94 Å and 4 O at 1.99 to 2.01 Å [FeF₂O₄ octahedron, angles 86 to 94°]", "Se": "4 O (2 at 1.64 and 2 at 1.65 Å) [SeO₄ tetrahedron]", "O1, O2, O3 and O4": "1 Se at 1.64 to 1.65 Å and 1 Fe at 1.99 to 2.01 Å (Se–O–Fe 126 to 144°)", "F": "2 Fe at 1.94 Å (143° apart)"}, "shortest_distances_of_other_pairs_Å": {"Fe–Fe": 3.68}, "lowest_mixture_of_other_formulas": [{"formula": "Fe2(SeO4)3", "space_group": "P2_1/c", "share_of_atoms": 0.809, "formation_energy_eV_per_atom": -1.024, "structure_is_from": "the Materials Project"}, {"formula": "FeF3", "space_group": "R-3c", "share_of_atoms": 0.191, "formation_energy_eV_per_atom": -2.638, "structure_is_from": "the Materials Project"}], "energy_above_that_mixture_meV_per_atom": -8}, "notes_on_the_results": {"notes": ["DFT reaches this structure both by itself and after a learned potential has taken the relaxation's first steps. No distortion of lower symmetry was looked for, except any that an order of spins or orbitals brings, so the crystal may be unstable against one.", "The crystal's relaxation moved far from the starting structure.", "Through its 4 O and 2 F, each Fe shares corners with 2 Fe (Fe–F–Fe 143°) and 4 Se. Through its 4 O, Se shares corners with 4 Fe.", "Occupations of the d shells' natural orbitals, out of 1 for each spin, with U = 2.5 eV on Fe: Fe1, majority 0.99 × 5 and minority 0.23, 0.21, 0.10, 0.08, 0.07; Fe2, majority 0.99 × 5 and minority 0.23, 0.20, 0.10, 0.08, 0.07."]}, "run_times": {"relaxation_and_ground_state": ["The learned potential PET-OMat, first guess at the structure, which DFT may not use (14 atoms): 10 s on 4 vCPUs (AMD EPYC).", "r²SCAN+U single point, 31 runs (spin-polarised): from 7 s (14 atoms, 60 k-points, light settings) to 26 s (28 atoms, 120 k-points) on 16 vCPUs (AMD EPYC), summing to 6.7 min.", "r²SCAN+U single point, 2 runs (14 atoms, 60 k-points): 14 s (light settings) and 21 s (spin-polarised) on 4 vCPUs (AMD EPYC).", "r²SCAN+U relaxation, 6 runs (spin-polarised): from 10 s (14 atoms, 45 k-points, 2 steps) to 36 s (14 atoms, 48 k-points, 7 steps) on 16 vCPUs, summing to 2.1 min.", "r²SCAN+U single point with band energies, 2 runs (28 atoms, 120 k-points, spin-polarised): 44 s (bands at 46 k-points) and 61 s (bands at 131 k-points) on 16 vCPUs (AMD EPYC).", "Together these used 2.9 vCPU-hours."]}}